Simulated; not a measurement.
{"formula": "SrS3", "space_group": "P-42_1m", "property": "vacancy", "of": {"defect": "S vacancy", "site": ["S", "2c", 0, 0.5, 0.1936], "charge": 0}, "method": {"name": "r²SCAN supercell, relaxed in a fixed cell", "program": "dft", "known_error": "In 25 pure metals the vacancy's energy was 0.3 eV from the measured one on average and up to 1.1 eV off, and five vacancies other than O's in compounds with a gap were 0.2 to 1.1 eV too low; no alloy or metallic compound was checked, and of magnetic compounds only two oxides, whose O vacancies were 0.3 and 0.9 eV too high."}, "notes": ["It is in a supercell of 64 atoms that repeats every 12.4 Å.", "Only the neutral defect was calculated, though in a crystal with a gap a charged one may cost less.", "An element's sites are numbered in the order in which the structure lists them.", "The remaining notes are on the crystal's structure and ground state.", "The gap in r²SCAN is typically 20 to 30% too narrow, by our tests."], "caution": "Some of these results are doubtful; see the notes after them.", "structure": {"cell": {"a": 6.752, "c": 3.961}, "sites": [["Sr", "2a", 0, 0, 0], ["S", "2c", 0, 0.5, 0.1936], ["S", "4e", 0.1846, 0.6846, 0.4734]], "relaxed_in": "r²SCAN", "starting_structure": "a calculated one from the Materials Cloud three-dimensional crystals database, as copied in the data set Massive Atomic Diversity"}, "values": {"formation_energy_with_its_atom_put_in_its_element_eV": 0.73, "element_as": "orthorhombic S₈ (space group Fddd)", "change_of_net_moment_muB": 0.0}, "ground_state": {"method": "r²SCAN", "program": "dft", "energy_above_hull_meV_per_atom": 40, "magnetic_order": "none"}, "notes_on_the_results": {"notes": ["Of the sites that DFT relaxed, the cheapest is S1. With no atom moved, it would take 2.43 eV in a run without spin, and perhaps far less with spin.", "Relaxing moves the nearest atoms: 2 S by 0.67 Å inwards. The only distance that shortens by 0.4 Å or more, to under 3.6 Å, is S–S, from 3.53 to 2.14 Å.", "The crystal's gap in r²SCAN is 1.87 eV, and the vacancy leaves no level deep in it, and no free electrons or holes. Its filled levels lie up to about 0.1 eV above the valence band.", "A learned potential (PET-OMat) gave DFT its first guesses, and found no other low minimum by pushing the atoms around this vacancy. From the undistorted crystal, DFT reached the same energy. Also relaxed: S2, at the same energy (its largest move is S's 1.41 Å and its shortest new contact is S–S at 3.27 Å).", "The crystal lies above a mixture that has elemental S, so S's chemical potential in it may be above the element's, which would raise the energy by as much.", "The remaining notes are on the crystal's structure and ground state.", "Another structure of this formula, one from the Materials Project in space group Aea2, lies 7 meV per atom below the crystal."]}, "run_times": {"this_property": ["The learned potential PET-OMat, relaxations of a supercell with a vacancy (63 atoms, 2 defect positions): 30 s on 16 vCPUs (Intel Xeon).", "r²SCAN relaxation in a fixed cell, 5 runs (4 k-points): from 9 s (63 atoms, 4 steps) to 54 s (63 atoms, 8 steps) on 16 vCPUs, summing to 1.8 min.", "r²SCAN single point, 10 runs (63 atoms): from 12 s (4 k-points, spin-polarised) to 43 s (16 k-points) on 16 vCPUs, summing to 4.0 min.", "r²SCAN single point, 4 runs: from 9 s (8 atoms, 32 k-points) to 81 s (63 atoms, 4 k-points) on 4 vCPUs (Intel Xeon), summing to 3.0 min.", "Together these used 1.9 vCPU-hours.", "Its runs, timed or not, include those on the perfect crystal, but not any shared ones behind its element's energy."]}}